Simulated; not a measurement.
{"material": "amorphous P₀.₇Si₀.₃O₂.₀₁N₀.₂₂ on GaN", "family": "amorphous insulators on GaN and silicon carbide", "design": {"channel": "GaN", "host": "P", "guest": "Si", "share": 0.3, "nitrogen": 0.1}, "what": "one periodic stack of amorphous P₀.₇Si₀.₃O₂.₀₁N₀.₂₂ and GaN(0001), with two interfaces", "formula": "Ga120H18N130O81P26Si11", "method": "Quenched from the melt with the learned potential PET-MAD, and partly relaxed in r²SCAN with the channel's inner planes held. The barriers use this stack's line-up, HSE06 edges for the channel, and dielectric-dependent PBE0 edges for the vibrating glass. The channel is two mirrored halves, whose backs are capped with hydrogen and face each other across a gap.", "check_against_measurements": {"summary": "Barriers for holes were compared with 18 photoemission values from three groups, mostly of simple oxides on GaN. A change of insulator within one group's values was 0.63 eV off, against 1.03 eV for predicting no change, but among the metal oxides alone it was hardly better than predicting no change. Barriers for electrons failed the same check (1.6 eV off, no better than no change), and oxynitrides, the interface's own dipole and the other properties are unchecked.", "properties": {"barrier for holes": {"bar": "missed, with an error in a change of 0.63 eV, where 0.5 was allowed and predicting no change gives 1.03", "least_change_taken_as_resolved": "0.65 eV"}}, "failed": {"barrier for electrons": "an error in a change of 1.63 eV, against a bar of 0.50 and 1.60 for predicting no change"}}, "known_limit": "Against 12 measured cases on GaN and SiC, ten of this method's conduction edges were within about 0.8 eV, as often high as low. MgO's was about 3 eV too low, and that of an oxide of Al and Ti 1.5 eV too high. So a change in the barrier for electrons between insulators was no better than predicting none.", "caveats": ["By our own rule, a cell is partly crystallised if its cations' strongest Bragg peak is over half a perfect crystal's. Glassy ones have 0.15 to 0.4 of it, and some lie between.", "The hybrid's gaps of these glasses can miss those of real films by about 2 eV either way. Silica's is 9.9 eV against a measured 8.9 (Afanas'ev and Stesmans, 2000), and MgO's barriers on GaN are 2.3 eV for holes and 0.1 for electrons, against a measured 1.2 and 2.8 (Supardan and colleagues, 2019)."], "quench_ps": 13.8, "partly_crystallised": false, "strongest_bragg_peak_of_the_cations": 0.226, "barriers_ev": {"electrons": null, "holes": null}, "r2scan_gap_at_one_k_point_ev": 0.288, "largest_force_left_ev_angstrom": 0.268, "structure_from_learned_potential": {"lattice_angstrom": [[9.567, 5.524, 0.0], [-9.567, 5.524, 0.0], [0.0, 0.0, 50.761]], "sites_fractional": [["Ga", 0.9894, 0.4985, 0.5533], ["Ga", 0.165, 0.8305, 0.5498], ["Ga", 0.004, 0.9977, 0.5518], ["Ga", 0.1638, 0.3314, 0.5529], ["Ga", 0.3307, 0.662, 0.5523], ["Ga", 0.3333, 0.1757, 0.5526], ["Ga", 0.5124, 0.5053, 0.5546], ["Ga", 0.6656, 0.8404, 0.554], ["Ga", 0.4964, 0.0012, 0.5528], ["Ga", 0.6648, 0.3292, 0.5531], ["Ga", 0.831, 0.6703, 0.5505], ["Ga", 0.8337, 0.1671, 0.5532], ["N", 0.1634, 0.6598, 0.5403], ["N", 0.3308, 0.0048, 0.5404], ["N", 0.1646, 0.1674, 0.5395], ["N", 0.3375, 0.4985, 0.542], ["N", 0.4926, 0.8317, 0.5409], ["N", 0.5024, 0.3365, 0.5401], ["N", 0.6643, 0.6749, 0.5396], ["N", 0.8374, 0.9994, 0.5404], ["N", 0.6643, 0.1595, 0.5397], ["N", 0.8281, 0.5015, 0.5392], ["N", 0.0013, 0.8321, 0.5387], ["N", 0.9996, 0.3367, 0.5409], ["Ga", 0.1659, 0.6645, 0.5015], ["Ga", 0.3338, 0.0017, 0.5016], ["Ga", 0.1665, 0.1667, 0.5013], ["Ga", 0.3348, 0.4995, 0.5024], ["Ga", 0.4994, 0.8333, 0.5019], ["Ga", 0.5011, 0.3344, 0.5019], ["Ga", 0.6655, 0.6677, 0.5016], ["Ga", 0.8337, 0.9995, 0.5019], ["Ga", 0.6665, 0.1658, 0.5016], ["Ga", 0.8325, 0.4999, 0.5014], ["Ga", 0.9997, 0.8331, 0.5007], ["Ga", 0.9998, 0.3337, 0.5021], ["N", 0.0, 0.5, 0.489], ["N", 0.1667, 0.8333, 0.489], ["N", 0.0, 0.0, 0.489], ["N", 0.1667, 0.3333, 0.489], ["N", 0.3333, 0.6667, 0.489], ["N", 0.3333, 0.1667, 0.489], ["N", 0.5, 0.5, 0.489], ["N", 0.6667, 0.8333, 0.489], ["N", 0.5, 0.0, 0.489], ["N", 0.6667, 0.3333, 0.489], ["N", 0.8333, 0.6667, 0.489], ["N", 0.8333, 0.1667, 0.489], ["Ga", 0.0, 0.5, 0.4504], ["Ga", 0.1667, 0.8333, 0.4504], ["Ga", 0.0, 0.0, 0.4504], ["Ga", 0.1667, 0.3333, 0.4504], ["Ga", 0.3333, 0.6667, 0.4504], ["Ga", 0.3333, 0.1667, 0.4504], ["Ga", 0.5, 0.5, 0.4504], ["Ga", 0.6667, 0.8333, 0.4504], ["Ga", 0.5, 0.0, 0.4504], ["Ga", 0.6667, 0.3333, 0.4504], ["Ga", 0.8333, 0.6667, 0.4504], ["Ga", 0.8333, 0.1667, 0.4504], ["N", 0.1667, 0.6667, 0.4378], ["N", 0.3333, 1.0, 0.4378], ["N", 0.1667, 0.1667, 0.4378], ["N", 0.3333, 0.5, 0.4378], ["N", 0.5, 0.8333, 0.4378], ["N", 0.5, 0.3333, 0.4378], ["N", 0.6667, 0.6667, 0.4378], ["N", 0.8333, 1.0, 0.4378], ["N", 0.6667, 0.1667, 0.4378], ["N", 0.8333, 0.5, 0.4378], ["N", 0.0, 0.8333, 0.4378], ["N", 1.0, 0.3333, 0.4378], ["Ga", 0.1667, 0.6667, 0.3992], ["Ga", 0.3333, 1.0, 0.3992], ["Ga", 0.1667, 0.1667, 0.3992], ["Ga", 0.3333, 0.5, 0.3992], ["Ga", 0.5, 0.8333, 0.3992], ["Ga", 0.5, 0.3333, 0.3992], ["Ga", 0.6667, 0.6667, 0.3992], ["Ga", 0.8333, 1.0, 0.3992], ["Ga", 0.6667, 0.1667, 0.3992], ["Ga", 0.8333, 0.5, 0.3992], ["Ga", 0.0, 0.8333, 0.3992], ["Ga", 1.0, 0.3333, 0.3992], ["N", 0.0, 0.5, 0.3866], ["N", 0.1667, 0.8333, 0.3866], ["N", 0.0, 0.0, 0.3866], ["N", 0.1667, 0.3333, 0.3866], ["N", 0.3333, 0.6667, 0.3866], ["N", 0.3333, 0.1667, 0.3866], ["N", 0.5, 0.5, 0.3866], ["N", 0.6667, 0.8333, 0.3866], ["N", 0.5, 0.0, 0.3866], ["N", 0.6667, 0.3333, 0.3866], ["N", 0.8333, 0.6667, 0.3866], ["N", 0.8333, 0.1667, 0.3866], ["Ga", 0.0, 0.5, 0.3481], ["Ga", 0.1667, 0.8333, 0.3481], ["Ga", 0.0, 0.0, 0.3481], ["Ga", 0.1667, 0.3333, 0.3481], ["Ga", 0.3333, 0.6667, 0.3481], ["Ga", 0.3333, 0.1667, 0.3481], ["Ga", 0.5, 0.5, 0.3481], ["Ga", 0.6667, 0.8333, 0.3481], ["Ga", 0.5, 0.0, 0.3481], ["Ga", 0.6667, 0.3333, 0.3481], ["Ga", 0.8333, 0.6667, 0.3481], ["Ga", 0.8333, 0.1667, 0.3481], ["N", 0.1667, 0.6667, 0.3355], ["N", 0.3333, 1.0, 0.3355], ["N", 0.1667, 0.1667, 0.3355], ["N", 0.3333, 0.5, 0.3355], ["N", 0.5, 0.8333, 0.3355], ["N", 0.5, 0.3333, 0.3355], ["N", 0.6667, 0.6667, 0.3355], ["N", 0.8333, 1.0, 0.3355], ["N", 0.6667, 0.1667, 0.3355], ["N", 0.8333, 0.5, 0.3355], ["N", 0.0, 0.8333, 0.3355], ["N", 1.0, 0.3333, 0.3355], ["H", 0.3333, 1.0, 0.3154], ["H", 0.1667, 0.1667, 0.3154], ["H", 0.3333, 0.5, 0.3154], ["H", 0.5, 0.8333, 0.3154], ["H", 0.6667, 0.6667, 0.3154], ["H", 0.6667, 0.1667, 0.3154], ["H", 0.8333, 0.5, 0.3154], ["H", 0.0, 0.8333, 0.3154], ["H", 1.0, 0.3333, 0.3154], ["Ga", 0.0044, 0.5031, 0.0001], ["Ga", 0.1642, 0.8378, 0.9996], ["Ga", 0.9966, 0.9986, 0.0002], ["Ga", 0.1674, 0.3309, 0.0018], ["Ga", 0.3318, 0.6625, 0.0029], ["Ga", 0.329, 0.1663, 0.0011], ["Ga", 0.4971, 0.5027, 0.0017], ["Ga", 0.6698, 0.8294, 0.0043], ["Ga", 0.4907, 0.9896, 1.0], ["Ga", 0.6675, 0.3308, 0.0], ["Ga", 0.825, 0.6557, 0.9995], ["Ga", 0.8351, 0.1604, 0.9988], ["N", 0.1673, 0.6724, 0.0129], ["N", 0.3326, 0.0009, 0.0131], ["N", 0.1628, 0.163, 0.0141], ["N", 0.3309, 0.4968, 0.0147], ["N", 0.5006, 0.83, 0.0129], ["N", 0.4997, 0.3335, 0.0113], ["N", 0.6661, 0.6607, 0.0153], ["N", 0.8341, 0.9997, 0.0139], ["N", 0.6636, 0.1584, 0.0101], ["N", 0.8357, 0.4965, 0.0125], ["N", 0.9925, 0.8273, 0.0113], ["N", 0.9975, 0.332, 0.0115], ["Ga", 0.1663, 0.6678, 0.0514], ["Ga", 0.3331, 1.0, 0.0514], ["Ga", 0.1661, 0.166, 0.0518], ["Ga", 0.3333, 0.4993, 0.0523], ["Ga", 0.5001, 0.8332, 0.0517], ["Ga", 0.5, 0.3335, 0.0509], ["Ga", 0.6671, 0.6654, 0.0525], ["Ga", 0.8347, 0.001, 0.0519], ["Ga", 0.6666, 0.1653, 0.0504], ["Ga", 0.8341, 0.5003, 0.0511], ["Ga", 0.9987, 0.8324, 0.0506], ["Ga", 0.9995, 0.3332, 0.0508], ["N", 0.0, 0.5, 0.0638], ["N", 0.1667, 0.8333, 0.0638], ["N", 0.0, 0.0, 0.0638], ["N", 0.1667, 0.3333, 0.0638], ["N", 0.3333, 0.6667, 0.0638], ["N", 0.3333, 0.1667, 0.0638], ["N", 0.5, 0.5, 0.0638], ["N", 0.6667, 0.8333, 0.0638], ["N", 0.5, 0.0, 0.0638], ["N", 0.6667, 0.3333, 0.0638], ["N", 0.8333, 0.6667, 0.0638], ["N", 0.8333, 0.1667, 0.0638], ["Ga", 0.0, 0.5, 0.1023], ["Ga", 0.1667, 0.8333, 0.1023], ["Ga", 0.0, 0.0, 0.1023], ["Ga", 0.1667, 0.3333, 0.1023], ["Ga", 0.3333, 0.6667, 0.1023], ["Ga", 0.3333, 0.1667, 0.1023], ["Ga", 0.5, 0.5, 0.1023], ["Ga", 0.6667, 0.8333, 0.1023], ["Ga", 0.5, 0.0, 0.1023], ["Ga", 0.6667, 0.3333, 0.1023], ["Ga", 0.8333, 0.6667, 0.1023], ["Ga", 0.8333, 0.1667, 0.1023], ["N", 0.1667, 0.6667, 0.1149], ["N", 0.3333, 1.0, 0.1149], ["N", 0.1667, 0.1667, 0.1149], ["N", 0.3333, 0.5, 0.1149], ["N", 0.5, 0.8333, 0.1149], ["N", 0.5, 0.3333, 0.1149], ["N", 0.6667, 0.6667, 0.1149], ["N", 0.8333, 1.0, 0.1149], ["N", 0.6667, 0.1667, 0.1149], ["N", 0.8333, 0.5, 0.1149], ["N", 0.0, 0.8333, 0.1149], ["N", 1.0, 0.3333, 0.1149], ["Ga", 0.1667, 0.6667, 0.1535], ["Ga", 0.3333, 1.0, 0.1535], ["Ga", 0.1667, 0.1667, 0.1535], ["Ga", 0.3333, 0.5, 0.1535], ["Ga", 0.5, 0.8333, 0.1535], ["Ga", 0.5, 0.3333, 0.1535], ["Ga", 0.6667, 0.6667, 0.1535], ["Ga", 0.8333, 1.0, 0.1535], ["Ga", 0.6667, 0.1667, 0.1535], ["Ga", 0.8333, 0.5, 0.1535], ["Ga", 0.0, 0.8333, 0.1535], ["Ga", 1.0, 0.3333, 0.1535], ["N", 0.0, 0.5, 0.1661], ["N", 0.1667, 0.8333, 0.1661], ["N", 0.0, 0.0, 0.1661], ["N", 0.1667, 0.3333, 0.1661], ["N", 0.3333, 0.6667, 0.1661], ["N", 0.3333, 0.1667, 0.1661], ["N", 0.5, 0.5, 0.1661], ["N", 0.6667, 0.8333, 0.1661], ["N", 0.5, 0.0, 0.1661], ["N", 0.6667, 0.3333, 0.1661], ["N", 0.8333, 0.6667, 0.1661], ["N", 0.8333, 0.1667, 0.1661], ["Ga", 0.0, 0.5, 0.2047], ["Ga", 0.1667, 0.8333, 0.2047], ["Ga", 0.0, 0.0, 0.2047], ["Ga", 0.1667, 0.3333, 0.2047], ["Ga", 0.3333, 0.6667, 0.2047], ["Ga", 0.3333, 0.1667, 0.2047], ["Ga", 0.5, 0.5, 0.2047], ["Ga", 0.6667, 0.8333, 0.2047], ["Ga", 0.5, 0.0, 0.2047], ["Ga", 0.6667, 0.3333, 0.2047], ["Ga", 0.8333, 0.6667, 0.2047], ["Ga", 0.8333, 0.1667, 0.2047], ["N", 0.1667, 0.6667, 0.2173], ["N", 0.3333, 1.0, 0.2173], ["N", 0.1667, 0.1667, 0.2173], ["N", 0.3333, 0.5, 0.2173], ["N", 0.5, 0.8333, 0.2173], ["N", 0.5, 0.3333, 0.2173], ["N", 0.6667, 0.6667, 0.2173], ["N", 0.8333, 1.0, 0.2173], ["N", 0.6667, 0.1667, 0.2173], ["N", 0.8333, 0.5, 0.2173], ["N", 0.0, 0.8333, 0.2173], ["N", 1.0, 0.3333, 0.2173], ["H", 0.3333, 1.0, 0.2374], ["H", 0.1667, 0.1667, 0.2374], ["H", 0.3333, 0.5, 0.2374], ["H", 0.5, 0.8333, 0.2374], ["H", 0.6667, 0.6667, 0.2374], ["H", 0.6667, 0.1667, 0.2374], ["H", 0.8333, 0.5, 0.2374], ["H", 0.0, 0.8333, 0.2374], ["H", 1.0, 0.3333, 0.2374], ["P", 0.6562, 0.671, 0.9568], ["P", 0.2755, 0.2179, 0.7643], ["O", 0.8023, 0.0582, 0.7935], ["O", 0.3302, 0.8127, 0.6244], ["O", 0.5537, 0.8644, 0.8442], ["O", 0.1109, 0.8254, 0.7493], ["O", 0.843, 0.7788, 0.8936], ["O", 0.149, 0.555, 0.6314], ["O", 0.4219, 0.9104, 0.9653], ["O", 0.5251, 0.4718, 0.8899], ["P", 0.2226, 0.7807, 0.8082], ["P", 0.9309, 0.0733, 0.9436], ["O", 0.1165, 0.138, 0.8718], ["Si", 0.1836, 0.3424, 0.936], ["O", 0.0098, 0.9191, 0.7115], ["O", 0.19, 0.6053, 0.6827], ["Si", 0.6013, 0.7576, 0.8578], ["O", 0.508, 0.5749, 0.9672], ["O", 0.4439, 0.9964, 0.5897], ["O", 0.6412, 0.8185, 0.8883], ["O", 0.3557, 0.3936, 0.6252], ["P", 0.9452, 0.987, 0.6924], ["O", 0.0438, 0.542, 0.9633], ["N", 0.1677, 0.0378, 0.9206], ["O", 0.4868, 0.1034, 0.7527], ["O", 0.2524, 0.987, 0.6193], ["O", 0.1451, 0.0795, 0.7526], ["Si", 0.8365, 0.8522, 0.6414], ["O", 0.3404, 0.161, 0.7853], ["O", 0.2967, 0.1509, 0.965], ["O", 0.1699, 0.4824, 0.9284], ["P", 0.6247, 0.143, 0.6946], ["O", 0.8548, 0.9832, 0.6235], ["O", 0.3688, 0.6313, 0.6452], ["O", 0.3875, 0.2661, 0.7405], ["N", 0.7066, 0.7037, 0.6301], ["O", 0.5399, 0.1167, 0.8049], ["P", 0.3053, 0.8849, 0.946], ["O", 0.7003, 0.2322, 0.6697], ["N", 0.0211, 0.0187, 0.9623], ["O", 0.368, 0.9862, 0.923], ["Si", 0.8886, 0.1877, 0.7211], ["O", 0.6979, 0.3425, 0.9643], ["O", 0.8618, 0.1555, 0.5879], ["O", 0.9241, 0.2219, 0.6558], ["O", 0.5785, 0.5372, 0.5896], ["Si", 0.8834, 0.2177, 0.7805], ["O", 0.3439, 0.2288, 0.588], ["O", 0.4196, 0.2143, 0.9044], ["P", 0.4569, 0.3685, 0.9104], ["O", 0.8317, 0.7184, 0.5852], ["O", 0.7709, 0.5254, 0.6165], ["N", 0.8269, 0.964, 0.9235], ["P", 0.8081, 0.4184, 0.6027], ["O", 0.9862, 0.28, 0.8065], ["O", 0.1043, 0.0887, 0.8208], ["O", 0.1599, 0.1465, 0.6236], ["O", 0.9354, 0.2352, 0.7507], ["Si", 0.4236, 0.074, 0.7824], ["P", 0.1818, 0.59, 0.9489], ["P", 0.3896, 0.7451, 0.8478], ["O", 0.9802, 0.894, 0.8534], ["O", 0.2421, 0.3217, 0.7731], ["P", 0.2714, 0.2874, 0.6058], ["O", 0.6514, 0.6964, 0.9268], ["O", 0.1527, 0.8127, 0.8287], ["N", 0.752, 0.6007, 0.9631], ["P", 0.8649, 0.7499, 0.862], ["O", 0.3122, 0.7588, 0.8696], ["N", 0.8393, 0.8784, 0.6737], ["Si", 0.429, 0.1545, 0.7282], ["O", 0.6784, 0.3716, 0.8198], ["O", 0.7501, 0.1881, 0.8315], ["O", 0.1718, 0.3169, 0.5891], ["O", 0.3015, 0.6249, 0.9675], ["O", 0.8585, 0.1232, 0.9634], ["N", 0.3126, 0.897, 0.7845], ["O", 0.0747, 0.98, 0.5857], ["P", 0.11, 0.9955, 0.6146], ["P", 0.7519, 0.8277, 0.9079], ["O", 0.5484, 0.3992, 0.937], ["O", 0.0072, 0.8849, 0.6332], ["Si", 0.7589, 0.0219, 0.6055], ["P", 0.2168, 0.7805, 0.7606], ["P", 0.2919, 0.0557, 0.9023], ["O", 0.5378, 0.9929, 0.6913], ["O", 0.2844, 0.7389, 0.7411], ["P", 0.7114, 0.4544, 0.9442], ["O", 0.1341, 0.6721, 0.7848], ["N", 0.6833, 0.3033, 0.5879], ["P", 0.0447, 0.2527, 0.675], ["O", 0.2773, 0.9956, 0.8766], ["O", 0.4379, 0.6303, 0.8528], ["O", 0.9538, 0.5062, 0.5891], ["O", 0.6887, 0.0787, 0.6279], ["O", 0.8947, 0.0634, 0.8461], ["N", 0.0742, 0.1328, 0.6809], ["O", 0.5475, 0.2213, 0.7055], ["P", 0.3065, 0.9048, 0.6027], ["O", 0.8451, 0.3642, 0.6287], ["O", 0.1777, 0.3868, 0.6631], ["O", 0.0372, 0.2046, 0.9273], ["Si", 0.136, 0.9615, 0.7319], ["P", 0.7148, 0.6261, 0.6055], ["O", 0.8026, 0.4821, 0.9218], ["P", 0.1662, 0.0284, 0.9512], ["Si", 0.7823, 0.2184, 0.6442], ["O", 0.7714, 0.2748, 0.784], ["P", 0.3011, 0.6593, 0.6197], ["O", 0.2849, 0.0255, 0.7172], ["O", 0.3233, 0.7239, 0.8192], ["O", 0.8848, 0.6312, 0.8604], ["Si", 0.8634, 0.1389, 0.8223], ["O", 0.3184, 0.3571, 0.9212], ["O", 0.8711, 0.0368, 0.7142], ["P", 0.0464, 0.063, 0.8475], ["O", 0.7251, 0.732, 0.8487], ["O", 0.6465, 0.8927, 0.5878], ["N", 0.177, 0.8881, 0.9617], ["O", 0.3308, 0.6372, 0.5923], ["P", 0.2156, 0.5443, 0.6598], ["O", 0.1953, 0.3394, 0.9669], ["O", 0.187, 0.8013, 0.5859], ["O", 0.7453, 0.1898, 0.7158], ["P", 0.6881, 0.2523, 0.8112], ["O", 0.7183, 0.8151, 0.9697], ["O", 0.2336, 0.7318, 0.9333], ["O", 0.0071, 0.3048, 0.701]]}, "structure_after_r2scan": {"lattice_angstrom": [[9.567, 5.524, 0.0], [-9.567, 5.524, 0.0], [0.0, 0.0, 50.761]], "sites_fractional": [["Ga", 0.992, 0.4997, 0.5532], ["Ga", 0.1666, 0.8314, 0.55], ["Ga", 0.0051, 0.9986, 0.5521], ["Ga", 0.1649, 0.3312, 0.553], ["Ga", 0.3323, 0.6621, 0.5527], ["Ga", 0.335, 0.1759, 0.5525], ["Ga", 0.5148, 0.5054, 0.5547], ["Ga", 0.6678, 0.8419, 0.5541], ["Ga", 0.4982, 0.0011, 0.5529], ["Ga", 0.668, 0.3295, 0.5532], ["Ga", 0.8328, 0.6708, 0.5504], ["Ga", 0.8344, 0.1682, 0.5534], ["N", 0.1658, 0.661, 0.5402], ["N", 0.3327, 0.0052, 0.5404], ["N", 0.166, 0.1675, 0.5395], ["N", 0.3392, 0.4988, 0.5421], ["N", 0.494, 0.8316, 0.5409], ["N", 0.5049, 0.3369, 0.5401], ["N", 0.6662, 0.6756, 0.5397], ["N", 0.8388, 0.0001, 0.5402], ["N", 0.665, 0.1588, 0.5394], ["N", 0.8307, 0.5027, 0.539], ["N", 0.0031, 0.8334, 0.5387], ["N", 0.0012, 0.3373, 0.5408], ["Ga", 0.1662, 0.6646, 0.5016], ["Ga", 0.3341, 0.0018, 0.5017], ["Ga", 0.1665, 0.1666, 0.5015], ["Ga", 0.335, 0.4996, 0.5026], ["Ga", 0.4996, 0.8334, 0.5021], ["Ga", 0.5015, 0.3346, 0.502], ["Ga", 0.6658, 0.668, 0.5017], ["Ga", 0.834, 0.9997, 0.502], ["Ga", 0.6666, 0.1655, 0.5016], ["Ga", 0.8328, 0.5, 0.5014], ["Ga", 1.0, 0.8335, 0.5009], ["Ga", 1.0, 0.3338, 0.5022], ["N", 0.0, 0.5, 0.489], ["N", 0.1667, 0.8333, 0.489], ["N", 0.0, 0.0, 0.489], ["N", 0.1667, 0.3333, 0.489], ["N", 0.3333, 0.6667, 0.489], ["N", 0.3333, 0.1667, 0.489], ["N", 0.5, 0.5, 0.489], ["N", 0.6667, 0.8333, 0.489], ["N", 0.5, 0.0, 0.489], ["N", 0.6667, 0.3333, 0.489], ["N", 0.8333, 0.6667, 0.489], ["N", 0.8333, 0.1667, 0.489], ["Ga", 0.0, 0.5, 0.4504], ["Ga", 0.1667, 0.8333, 0.4504], ["Ga", 0.0, 0.0, 0.4504], ["Ga", 0.1667, 0.3333, 0.4504], ["Ga", 0.3333, 0.6667, 0.4504], ["Ga", 0.3333, 0.1667, 0.4504], ["Ga", 0.5, 0.5, 0.4504], ["Ga", 0.6667, 0.8333, 0.4504], ["Ga", 0.5, 0.0, 0.4504], ["Ga", 0.6667, 0.3333, 0.4504], ["Ga", 0.8333, 0.6667, 0.4504], ["Ga", 0.8333, 0.1667, 0.4504], ["N", 0.1667, 0.6667, 0.4378], ["N", 0.3333, 1.0, 0.4378], ["N", 0.1667, 0.1667, 0.4378], ["N", 0.3333, 0.5, 0.4378], ["N", 0.5, 0.8333, 0.4378], ["N", 0.5, 0.3333, 0.4378], ["N", 0.6667, 0.6667, 0.4378], ["N", 0.8333, 1.0, 0.4378], ["N", 0.6667, 0.1667, 0.4378], ["N", 0.8333, 0.5, 0.4378], ["N", 0.0, 0.8333, 0.4378], ["N", 1.0, 0.3333, 0.4378], ["Ga", 0.1667, 0.6667, 0.3992], ["Ga", 0.3333, 1.0, 0.3992], ["Ga", 0.1667, 0.1667, 0.3992], ["Ga", 0.3333, 0.5, 0.3992], ["Ga", 0.5, 0.8333, 0.3992], ["Ga", 0.5, 0.3333, 0.3992], ["Ga", 0.6667, 0.6667, 0.3992], ["Ga", 0.8333, 1.0, 0.3992], ["Ga", 0.6667, 0.1667, 0.3992], ["Ga", 0.8333, 0.5, 0.3992], ["Ga", 0.0, 0.8333, 0.3992], ["Ga", 1.0, 0.3333, 0.3992], ["N", 0.0, 0.5, 0.3866], ["N", 0.1667, 0.8333, 0.3866], ["N", 0.0, 0.0, 0.3866], ["N", 0.1667, 0.3333, 0.3866], ["N", 0.3333, 0.6667, 0.3866], ["N", 0.3333, 0.1667, 0.3866], ["N", 0.5, 0.5, 0.3866], ["N", 0.6667, 0.8333, 0.3866], ["N", 0.5, 0.0, 0.3866], ["N", 0.6667, 0.3333, 0.3866], ["N", 0.8333, 0.6667, 0.3866], ["N", 0.8333, 0.1667, 0.3866], ["Ga", 0.0, 0.5, 0.3481], ["Ga", 0.1667, 0.8333, 0.3481], ["Ga", 0.0, 0.0, 0.3481], ["Ga", 0.1667, 0.3333, 0.3481], ["Ga", 0.3333, 0.6667, 0.3481], ["Ga", 0.3333, 0.1667, 0.3481], ["Ga", 0.5, 0.5, 0.3481], ["Ga", 0.6667, 0.8333, 0.3481], ["Ga", 0.5, 0.0, 0.3481], ["Ga", 0.6667, 0.3333, 0.3481], ["Ga", 0.8333, 0.6667, 0.3481], ["Ga", 0.8333, 0.1667, 0.3481], ["N", 0.1667, 0.6667, 0.3355], ["N", 0.3333, 1.0, 0.3355], ["N", 0.1667, 0.1667, 0.3355], ["N", 0.3333, 0.5, 0.3355], ["N", 0.5, 0.8333, 0.3355], ["N", 0.5, 0.3333, 0.3355], ["N", 0.6667, 0.6667, 0.3355], ["N", 0.8333, 1.0, 0.3355], ["N", 0.6667, 0.1667, 0.3355], ["N", 0.8333, 0.5, 0.3355], ["N", 0.0, 0.8333, 0.3355], ["N", 1.0, 0.3333, 0.3355], ["H", 0.3333, 1.0, 0.3154], ["H", 0.1667, 0.1667, 0.3154], ["H", 0.3333, 0.5, 0.3154], ["H", 0.5, 0.8333, 0.3154], ["H", 0.6667, 0.6667, 0.3154], ["H", 0.6667, 0.1667, 0.3154], ["H", 0.8333, 0.5, 0.3154], ["H", 0.0, 0.8333, 0.3154], ["H", 1.0, 0.3333, 0.3154], ["Ga", 0.0049, 0.5044, 0.9995], ["Ga", 0.1641, 0.8395, 0.999], ["Ga", 0.9967, 0.0006, 0.9999], ["Ga", 0.1672, 0.332, 0.0014], ["Ga", 0.3316, 0.6636, 0.0024], ["Ga", 0.3293, 0.1677, 0.0007], ["Ga", 0.497, 0.5041, 0.0012], ["Ga", 0.6696, 0.8311, 0.0038], ["Ga", 0.49, 0.9907, 0.9991], ["Ga", 0.6682, 0.3328, 0.9993], ["Ga", 0.8252, 0.6575, 0.9989], ["Ga", 0.8351, 0.1624, 0.9985], ["N", 0.1674, 0.6739, 0.0127], ["N", 0.3328, 0.0021, 0.0129], ["N", 0.1635, 0.1648, 0.014], ["N", 0.3312, 0.4984, 0.0145], ["N", 0.5003, 0.8316, 0.0126], ["N", 0.5004, 0.3351, 0.0111], ["N", 0.6664, 0.6625, 0.015], ["N", 0.8342, 0.001, 0.0138], ["N", 0.6634, 0.1601, 0.0098], ["N", 0.8363, 0.4985, 0.0122], ["N", 0.9929, 0.8292, 0.0113], ["N", 0.9975, 0.3335, 0.0116], ["Ga", 0.1662, 0.6681, 0.0511], ["Ga", 0.3331, 0.0001, 0.0512], ["Ga", 0.1661, 0.1663, 0.0516], ["Ga", 0.3333, 0.4995, 0.0521], ["Ga", 0.5, 0.8335, 0.0515], ["Ga", 0.5, 0.3338, 0.0506], ["Ga", 0.6671, 0.6656, 0.0522], ["Ga", 0.8347, 0.0011, 0.0517], ["Ga", 0.6663, 0.1654, 0.0501], ["Ga", 0.8343, 0.5007, 0.0508], ["Ga", 0.9986, 0.8324, 0.0504], ["Ga", 0.9994, 0.3334, 0.0506], ["N", 0.0, 0.5, 0.0638], ["N", 0.1667, 0.8333, 0.0638], ["N", 0.0, 0.0, 0.0638], ["N", 0.1667, 0.3333, 0.0638], ["N", 0.3333, 0.6667, 0.0638], ["N", 0.3333, 0.1667, 0.0638], ["N", 0.5, 0.5, 0.0638], ["N", 0.6667, 0.8333, 0.0638], ["N", 0.5, 0.0, 0.0638], ["N", 0.6667, 0.3333, 0.0638], ["N", 0.8333, 0.6667, 0.0638], ["N", 0.8333, 0.1667, 0.0638], ["Ga", 0.0, 0.5, 0.1023], ["Ga", 0.1667, 0.8333, 0.1023], ["Ga", 0.0, 0.0, 0.1023], ["Ga", 0.1667, 0.3333, 0.1023], ["Ga", 0.3333, 0.6667, 0.1023], ["Ga", 0.3333, 0.1667, 0.1023], ["Ga", 0.5, 0.5, 0.1023], ["Ga", 0.6667, 0.8333, 0.1023], ["Ga", 0.5, 0.0, 0.1023], ["Ga", 0.6667, 0.3333, 0.1023], ["Ga", 0.8333, 0.6667, 0.1023], ["Ga", 0.8333, 0.1667, 0.1023], ["N", 0.1667, 0.6667, 0.1149], ["N", 0.3333, 1.0, 0.1149], ["N", 0.1667, 0.1667, 0.1149], ["N", 0.3333, 0.5, 0.1149], ["N", 0.5, 0.8333, 0.1149], ["N", 0.5, 0.3333, 0.1149], ["N", 0.6667, 0.6667, 0.1149], ["N", 0.8333, 1.0, 0.1149], ["N", 0.6667, 0.1667, 0.1149], ["N", 0.8333, 0.5, 0.1149], ["N", 0.0, 0.8333, 0.1149], ["N", 1.0, 0.3333, 0.1149], ["Ga", 0.1667, 0.6667, 0.1535], ["Ga", 0.3333, 1.0, 0.1535], ["Ga", 0.1667, 0.1667, 0.1535], ["Ga", 0.3333, 0.5, 0.1535], ["Ga", 0.5, 0.8333, 0.1535], ["Ga", 0.5, 0.3333, 0.1535], ["Ga", 0.6667, 0.6667, 0.1535], ["Ga", 0.8333, 1.0, 0.1535], ["Ga", 0.6667, 0.1667, 0.1535], ["Ga", 0.8333, 0.5, 0.1535], ["Ga", 0.0, 0.8333, 0.1535], ["Ga", 1.0, 0.3333, 0.1535], ["N", 0.0, 0.5, 0.1661], ["N", 0.1667, 0.8333, 0.1661], ["N", 0.0, 0.0, 0.1661], ["N", 0.1667, 0.3333, 0.1661], ["N", 0.3333, 0.6667, 0.1661], ["N", 0.3333, 0.1667, 0.1661], ["N", 0.5, 0.5, 0.1661], ["N", 0.6667, 0.8333, 0.1661], ["N", 0.5, 0.0, 0.1661], ["N", 0.6667, 0.3333, 0.1661], ["N", 0.8333, 0.6667, 0.1661], ["N", 0.8333, 0.1667, 0.1661], ["Ga", 0.0, 0.5, 0.2047], ["Ga", 0.1667, 0.8333, 0.2047], ["Ga", 0.0, 0.0, 0.2047], ["Ga", 0.1667, 0.3333, 0.2047], ["Ga", 0.3333, 0.6667, 0.2047], ["Ga", 0.3333, 0.1667, 0.2047], ["Ga", 0.5, 0.5, 0.2047], ["Ga", 0.6667, 0.8333, 0.2047], ["Ga", 0.5, 0.0, 0.2047], ["Ga", 0.6667, 0.3333, 0.2047], ["Ga", 0.8333, 0.6667, 0.2047], ["Ga", 0.8333, 0.1667, 0.2047], ["N", 0.1667, 0.6667, 0.2173], ["N", 0.3333, 1.0, 0.2173], ["N", 0.1667, 0.1667, 0.2173], ["N", 0.3333, 0.5, 0.2173], ["N", 0.5, 0.8333, 0.2173], ["N", 0.5, 0.3333, 0.2173], ["N", 0.6667, 0.6667, 0.2173], ["N", 0.8333, 1.0, 0.2173], ["N", 0.6667, 0.1667, 0.2173], ["N", 0.8333, 0.5, 0.2173], ["N", 0.0, 0.8333, 0.2173], ["N", 1.0, 0.3333, 0.2173], ["H", 0.3333, 1.0, 0.2374], ["H", 0.1667, 0.1667, 0.2374], ["H", 0.3333, 0.5, 0.2374], ["H", 0.5, 0.8333, 0.2374], ["H", 0.6667, 0.6667, 0.2374], ["H", 0.6667, 0.1667, 0.2374], ["H", 0.8333, 0.5, 0.2374], ["H", 0.0, 0.8333, 0.2374], ["H", 1.0, 0.3333, 0.2374], ["P", 0.6548, 0.6725, 0.9564], ["P", 0.2851, 0.2321, 0.7612], ["O", 0.8527, 0.1114, 0.8003], ["O", 0.33, 0.8098, 0.6247], ["O", 0.4782, 0.9052, 0.8577], ["O", 0.1158, 0.834, 0.749], ["O", 0.7933, 0.7842, 0.8867], ["O", 0.1555, 0.5491, 0.6317], ["O", 0.4231, 0.9161, 0.9644], ["O", 0.5201, 0.4708, 0.8889], ["P", 0.2076, 0.806, 0.8103], ["P", 0.93, 0.0772, 0.9437], ["O", 0.1736, 0.2233, 0.8771], ["Si", 0.1841, 0.346, 0.9355], ["O", 0.0153, 0.918, 0.7105], ["O", 0.1948, 0.6103, 0.6825], ["Si", 0.5727, 0.8307, 0.863], ["O", 0.5076, 0.5721, 0.9666], ["O", 0.447, 0.994, 0.5897], ["O", 0.6073, 0.843, 0.8953], ["O", 0.3599, 0.3957, 0.6247], ["P", 0.9501, 0.9878, 0.6925], ["O", 0.0468, 0.5433, 0.963], ["N", 0.1652, 0.0428, 0.9206], ["O", 0.4824, 0.1018, 0.7523], ["O", 0.2577, 0.9883, 0.619], ["O", 0.1546, 0.0904, 0.7504], ["Si", 0.8421, 0.8514, 0.6414], ["O", 0.3478, 0.1808, 0.7837], ["O", 0.2959, 0.1549, 0.9649], ["O", 0.1741, 0.4879, 0.9275], ["P", 0.6335, 0.14, 0.6944], ["O", 0.8616, 0.98, 0.6226], ["O", 0.3764, 0.6335, 0.6456], ["O", 0.3964, 0.2727, 0.7377], ["N", 0.7138, 0.7028, 0.6298], ["O", 0.5485, 0.1378, 0.8042], ["P", 0.304, 0.8882, 0.9455], ["O", 0.7226, 0.2372, 0.671], ["N", 0.0206, 0.0231, 0.9624], ["O", 0.3626, 0.986, 0.922], ["Si", 0.8915, 0.1849, 0.7216], ["O", 0.7031, 0.3493, 0.9638], ["O", 0.8731, 0.1528, 0.5873], ["O", 0.9451, 0.231, 0.6537], ["O", 0.5859, 0.534, 0.5893], ["Si", 0.9021, 0.2462, 0.7803], ["O", 0.3474, 0.2304, 0.5877], ["O", 0.4204, 0.2163, 0.9049], ["P", 0.457, 0.3714, 0.91], ["O", 0.8379, 0.7166, 0.5852], ["O", 0.7755, 0.5223, 0.6161], ["N", 0.8316, 0.9661, 0.9234], ["P", 0.8173, 0.4185, 0.6027], ["O", 0.0077, 0.355, 0.8029], ["O", 0.1246, 0.1491, 0.827], ["O", 0.1645, 0.1472, 0.6235], ["O", 0.9459, 0.2364, 0.7507], ["Si", 0.4263, 0.0883, 0.7825], ["P", 0.1848, 0.593, 0.9485], ["P", 0.3389, 0.7507, 0.8537], ["O", 0.9663, 0.997, 0.8652], ["O", 0.2505, 0.338, 0.768], ["P", 0.2746, 0.2878, 0.6058], ["O", 0.6482, 0.6971, 0.9262], ["O", 0.139, 0.8491, 0.8291], ["N", 0.7551, 0.6072, 0.9624], ["P", 0.8474, 0.8538, 0.8566], ["O", 0.2285, 0.7024, 0.8731], ["N", 0.8443, 0.8822, 0.6732], ["Si", 0.4335, 0.1552, 0.7269], ["O", 0.6807, 0.4044, 0.809], ["O", 0.7715, 0.2505, 0.8296], ["O", 0.1758, 0.3176, 0.589], ["O", 0.306, 0.6308, 0.9669], ["O", 0.8547, 0.1245, 0.9632], ["N", 0.3094, 0.9134, 0.7863], ["O", 0.0799, 0.9803, 0.5857], ["P", 0.1149, 0.9958, 0.6147], ["P", 0.7304, 0.835, 0.9082], ["O", 0.5567, 0.406, 0.9358], ["O", 0.0135, 0.8844, 0.6333], ["Si", 0.7673, 0.0237, 0.6055], ["P", 0.2159, 0.79, 0.7631], ["P", 0.2884, 0.0617, 0.9018], ["O", 0.5488, 0.9926, 0.6881], ["O", 0.2846, 0.7401, 0.7456], ["P", 0.7176, 0.461, 0.9434], ["O", 0.1228, 0.6922, 0.7874], ["N", 0.699, 0.3002, 0.5869], ["P", 0.0529, 0.2548, 0.6755], ["O", 0.2695, 0.0028, 0.8759], ["O", 0.4368, 0.6799, 0.8545], ["O", 0.9626, 0.51, 0.589], ["O", 0.7022, 0.0842, 0.628], ["O", 0.9689, 0.214, 0.8522], ["N", 0.0802, 0.1336, 0.6812], ["O", 0.5532, 0.216, 0.7044], ["P", 0.3099, 0.903, 0.603], ["O", 0.8545, 0.3666, 0.6286], ["O", 0.1916, 0.3909, 0.6653], ["O", 0.0356, 0.2088, 0.9274], ["Si", 0.1427, 0.967, 0.7309], ["P", 0.7212, 0.6239, 0.6055], ["O", 0.8133, 0.4905, 0.9217], ["P", 0.1653, 0.0328, 0.951], ["Si", 0.7975, 0.2227, 0.6446], ["O", 0.7692, 0.2757, 0.7796], ["P", 0.3056, 0.6571, 0.6202], ["O", 0.2893, 0.0276, 0.7153], ["O", 0.2978, 0.7432, 0.8236], ["O", 0.8575, 0.7558, 0.8395], ["Si", 0.9099, 0.2302, 0.8244], ["O", 0.3239, 0.3612, 0.9231], ["O", 0.8772, 0.0356, 0.7145], ["P", 0.0833, 0.1588, 0.8539], ["O", 0.7207, 0.882, 0.8491], ["O", 0.6515, 0.8968, 0.5877], ["N", 0.1766, 0.8917, 0.9614], ["O", 0.3367, 0.6391, 0.5926], ["P", 0.2237, 0.5453, 0.6608], ["O", 0.1899, 0.3445, 0.9666], ["O", 0.1917, 0.8014, 0.5857], ["O", 0.7435, 0.1783, 0.7173], ["P", 0.6949, 0.2817, 0.8063], ["O", 0.7118, 0.8163, 0.9691], ["O", 0.2329, 0.7345, 0.9332], ["O", 0.0026, 0.3014, 0.7004]]}, "definitions": "The barrier for holes is the channel's valence edge less the insulator's, and that for electrons is the insulator's conduction edge less the channel's. By our own rule, the glass's valence edge passes over one filled level for every 20 anions, which in oxides usually puts it 0.2 to 0.7 eV under the highest, and with nitrogen can put it further. Its conduction edge passes over up to as many empty levels that are spread over fewer than ten atoms.", "notes_on_the_results": {"why_null": "Most of this design's stacks have no gap, so charge can cross their interfaces and pin the line-up. The mean barriers are left null, as are those of each stack with no gap."}, "run_times": ["r²SCAN and HSE06 on the channel's crystal (4 atoms): 11 s on 16 vCPUs (Intel Xeon).", "melt, quench and vibrations of the glass with PET-MAD, 6 runs (110 atoms): 2,059 to 2,691 s each on 4 vCPUs (AMD EPYC).", "r²SCAN relaxation of the glass in the DFT code, with no result: 6,489 s on 16 vCPUs (Intel Xeon).", "r²SCAN relaxation of the glass in the DFT code, 5 runs (110 atoms): 301 to 938 s each on 16 vCPUs (Intel Xeon).", "levels of the glass in the DFT code, once with HSE06 and twice with dielectric-dependent PBE0, 5 runs (110 atoms): 314 to 472 s each on 16 vCPUs (Intel Xeon).", "melt and quench of the insulator on the channel with PET-MAD, 10 runs (296 atoms): 1,608 to 2,346 s each on 16 vCPUs (AMD EPYC).", "r²SCAN relaxation of the stack in the DFT code, 10 runs (386 atoms): 638 to 2,522 s each on 16 vCPUs (Intel Xeon)."]}